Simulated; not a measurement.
{"formula": "Ba3ZnSb2O9", "space_group": "P6_3/mmc", "property": "band gap under pressure", "method": {"name": "r²SCAN, from cells of slightly less and more volume with the shape and atoms relaxed, at 0 K", "program": "dft", "known_error": "In our tests of r²SCAN on nine mostly stiff crystals without moments, the gap's dE/d ln V was on average 1.0 eV from the measured one and its dE/dP 7 meV per GPa, though a soft crystal's error per GPa can be many times that."}, "notes": ["The slopes leave out spin–orbit coupling, which can change them.", "The remaining notes are on the crystal's structure and ground state.", "The gap in r²SCAN is typically 20 to 30% too narrow, by our tests."], "structure": {"cell": {"a": 5.865, "c": 14.493}, "sites": [["Ba", "2b", 0, 0, 0.25], ["Ba", "4f", "1/3", "2/3", 0.088], ["Zn", "2a", 0, 0, 0], ["Sb", "4f", "1/3", "2/3", 0.6516], ["O", "6h", 0.5185, 0.037, 0.25], ["O", "12k", 0.1693, 0.3386, 0.5841]], "relaxed_in": "r²SCAN", "starting_structure": "a measured one from the Crystallography Open Database"}, "values": {"gap_slope_with_pressure_meV_per_GPa": 73.2, "gap_slope_with_log_volume_eV": -8.44, "least_direct_gap_slope_with_log_volume_eV": -8.44, "hydrostatic_bulk_modulus_GPa": 115}, "ground_state": {"method": "r²SCAN", "program": "dft", "energy_above_hull_meV_per_atom": 0, "band_gap_eV": 3.08, "band_gap_with_spin_orbit_eV": 3.09, "magnetic_order": "none"}, "notes_on_the_results": {"notes": ["With 2% less and more volume (steps of 0.02 in ln V), and the shape and atoms relaxed, the pressure changes by +2.41 and −2.19 GPa, which is a bulk modulus of 115 GPa. Each 1% of volume changes a by 0.35% and c by 0.31%.", "The r²SCAN gap changes by +170 meV when squeezed and by −168 meV when stretched, so dE/d ln V is −8.44 eV and dE/dP is 73.2 meV per GPa.", "The gap stays direct, so the least direct gap has nearly the same slope."]}, "run_times": {"this_property": ["r²SCAN relaxation in a fixed cell, 5 runs (30 atoms, 147 k-points): from 13 s (1 step) to 27 s (5 steps) on 16 vCPUs (AMD EPYC), summing to 97 s.", "r²SCAN single point with band energies, 3 runs (30 atoms, 32 k-points, bands at 20 k-points): 8 to 13 s each on 16 vCPUs (AMD EPYC), summing to 32 s.", "Together these used 34 vCPU-minutes."]}}